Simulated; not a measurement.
{"formula": "Sc2Pd", "space_group": "Fd-3m", "property": "Bader charges", "method": {"name": "r²SCAN, with Bader's analysis of the density", "program": "our DFT code", "known_error": "In our tests on over 100 crystals, our DFT code's and VASP's mean charges of an element differed by 0.01 e in the median, and by about 0.3 e at most, in perchlorates, where our DFT code's match a calculation with all the electrons."}, "notes": ["Sites are numbered by element in the order of the structure's list, and are given only where an element's atoms differ by 0.05 e or more.", "A Bader charge is not an oxidation state: in a salt it's usually smaller, and in an alloy it also counts how the atoms share the space.", "Our own script averages the atoms' charges, and gives any maximum of the density on a bond between two like atoms of a non-metal or metalloid to those atoms.", "Electrons between the atoms, as in an electride, count as an atom's unless the density has a maximum there."], "caution": "The crystal's structure or ground state is in some doubt; see the notes after the results.", "values": {"mean_charges_e": {"Sc": 1.28, "Pd": -2.23}, "charges_of_unlike_sites_e": {"Sc1": 1.45, "Sc2": 1.22}, "mean_basin_volumes_Å3": {"Sc": 13.8, "Pd": 29.9}, "electrons_outside_the_atoms_per_formula_unit": 0.33}, "structure": {"origin_choice": 2, "cell": {"a": 12.447}, "sites": [["Sc", "16c", 0, 0, 0], ["Sc", "48f", 0.441, 0.125, 0.125], ["Pd", "32e", 0.2145, 0.2145, 0.2145]], "relaxed_in": "r²SCAN", "starting_structure": "a calculated one from the Materials Project"}, "ground_state": {"method": "r²SCAN", "program": "our DFT code", "energy_above_hull_meV_per_atom": 0, "magnetic_order": "none"}, "notes_on_the_results": {"notes": ["The density has maxima away from the nuclei, whose 0.33 electrons per formula unit belong to no atom.", "The basins leave out 5% of the cell, where the density is under 0.001 electrons per bohr³ or belongs to no atom.", "The remaining notes are on the crystal's structure and ground state.", "Learned potentials relaxed some other structures of this formula and put them higher, and DFT didn't calculate them, so one may still be lower."]}, "run_times": {"this_property": ["Our DFT code, r²SCAN single point with Bader charges (24 atoms, 6×6×6 k-mesh): 21 s on 16 vCPUs (AMD EPYC)."]}}